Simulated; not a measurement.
{"formula": "Rb3Pa2USe6", "space_group": "C2/m", "property": "Bader charges", "method": {"name": "r²SCAN+rVV10, with Bader's analysis of the density", "program": "our DFT code", "known_error": "In our tests on over 100 crystals, our DFT code's and VASP's mean charges of an element differed by 0.01 e in the median, and by about 0.3 e at most, in perchlorates, where our DFT code's match a calculation with all the electrons."}, "notes": ["A Bader charge is not an oxidation state: in a salt it's usually smaller, and in an alloy it also counts how the atoms share the space.", "Our own script averages the atoms' charges, and gives any maximum of the density on a bond between two like atoms of a non-metal or metalloid to those atoms.", "Electrons between the atoms, as in an electride, count as an atom's unless the density has a maximum there.", "The values leave out spin–orbit coupling.", "The remaining notes are on the crystal's structure and ground state.", "Few compounds of Pa have been made, so a missing competing phase is likelier than usual.", "A partly filled 5f shell has several states in r²SCAN, and a calculation can end in one that is up to 0.1 eV per atom above the lowest, with another gap and another ranking of the magnetic orders.", "The ground state's moments on protactinium and uranium are the spins alone, without the orbital moments that spin–orbit coupling brings. The real moments on protactinium and uranium, and their order, may be quite different, or they may vanish.", "r²SCAN puts the filled 5f levels of protactinium and uranium too high and the empty ones too low, which can close a gap.", "r²SCAN+rVV10 can give a metal moments that are too large, or that the real one lacks, and can choose the wrong order."], "caution": "The crystal's structure or ground state is in some doubt; see the notes after the results.", "values": {"mean_charges_e": {"Rb": 0.77, "Pa": 1.9, "U": 1.73, "Se": -1.31}, "mean_basin_volumes_Å3": {"Rb": 27.8, "Pa": 22.8, "U": 23.1, "Se": 35.9}}, "structure": {"cell": {"a": 7.259, "b": 12.508, "c": 8.442, "beta": 106.5}, "sites": [["Rb", "2a", 0, 0, 0], ["Rb", "4g", 0, 0.3339, 0], ["Pa", "4h", 0, 0.1661, 0.5], ["U", "2d", 0, 0.5, 0.5], ["Se", "4i", 0.2327, 0, 0.7063], ["Se", "8j", 0.2368, 0.3316, 0.7056]], "relaxed_in": "r²SCAN+rVV10", "starting_structure": "a calculated one from the Alexandria database"}, "ground_state": {"method": "r²SCAN+rVV10", "program": "our DFT code", "energy_above_hull_meV_per_atom": 22, "magnetic_order": "antiferromagnetic", "kind_of_order_is_decided_in_this_method": false}, "notes_on_the_results": {"notes": ["The remaining notes are on the crystal's structure and ground state.", "The magnetic order is undecided, since the lowest states are too close to rank with confidence."]}, "run_times": {"this_property": ["Our DFT code, r²SCAN+rVV10 single point with Bader charges (24 atoms, 147 k-points, spin-polarised): 7.9 min on 16 vCPUs (Intel Xeon)."]}}